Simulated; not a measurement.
{"property": "XPS core-level shifts at a defect", "host": "α-Al₂O₃", "formula": "Al2O3", "space_group": "R-3c", "defect": "C on a site of O next to Ge on a site of Al", "symbol": "C_O–Ge_Al(-1)", "charge": -1, "series": ["Core-level shifts of C in α-Al₂O₃", "Core-level shifts of Ge in α-Al₂O₃", "Core-level shifts of the host's atoms around a guest on a site of O next to Ge on a site of Al in α-Al₂O₃"], "method": "Every value is calculated by DFT, and not measured, in the plane-wave PAW program VASP 6.6.1. The cell has 190 sites, on a lattice from r²SCAN in our DFT code, with one mean-value k-point, a cutoff of 410 eV, a finer grid for the density than usual and the PAW files Al_GW, C, Ge_d_GW and O. The start is the lowest state of this charge in an earlier search of many sites, shapes and spins, in r²SCAN and HSE06. Its relaxation is in the meta-GGA r²SCAN, as a closed shell. That state's bonds, charges and core levels are used to choose at most three atoms, within 5.5 Å of the defect. On that structure, r²SCAN, the screened hybrid HSE06 and the GGA PBEsol give each one's binding energy as the difference of two total energies (ΔSCF), without and with a whole core hole. Its electron leaves the cell, the valence electrons relax, and the atoms and the other core electrons are held. The hole has no spin, and there is no spin–orbit coupling. Such an energy holds a constant of the PAW file, so only its shift is given, from a reference in the same supercell. Our own code aligns each cell with the perfect one by its far atoms' core levels, and takes out the potential of a charged defect's images, as Kumagai and Oba's point charges (Phys. Rev. B 89, 195205) in the crystal's calculated static permittivity. Bader charges are from critic2, with the smooth valence density summed in the whole density's basins, so they can differ from all-electron ones. The warm-ups start from neutral atoms' density, which in a charged cell draws a harmless warning from VASP's mixer (BRMIX).", "definitions": "A positive shift is to a higher binding energy. It's that between two peaks of one sample, with one Fermi level, in the limit of few defects. A defect that moves the Fermi level also moves all the peaks together, which isn't counted. A charged defect's own potential is counted, with no screening by free carriers or by a nearby defect of the other sign. The initial-state part is from the Kohn–Sham core level in the ground state, and the screening part is the rest, which is negative where the electrons screen the hole better than at the reference. The final state is the one that an SCF with a closed shell reached, and there are no satellites, widths or intensities. Few atoms lie beside a dilute defect, so a shift doesn't show that its peak could be seen. A small v is a vacancy.", "lab_check": "This method missed its lab check, whose mark was a mean miss of 25%. On 36 shifts of a host's atom with one or two known bonds changed, r²SCAN's mean miss was 0.63 eV, or 56% of the measured shifts' mean size (59% in HSE06 and 52% in PBEsol). Of the 34 that were measured at 0.3 eV or more, it gave 33 the right sign and 1 almost no shift, but it gave the smaller shift of Si–H in silicon the wrong sign. All are lines of O, C, Si, Ge or As, so no metal's line was checked, and none was measured at a lone defect in a bulk crystal. They are of the same bond at a surface, at an interface or in a film, where its strain, screening and charge differ. Our shift was too large in 13 of the 14 where our defect was charged (mostly O–H), and too small in 15 of the 22 where it was neutral. On 6 shifts between two forms of a guest, mostly in heavily doped or implanted samples, r²SCAN's mean miss was 2.55 eV (89%), with every sign right. Most of that miss is from two shifts in SiO₂ between forms of opposite charge, which it made about 2.5 times too large.", "known_error": "In our tests in r²SCAN, a cell about twice as large moved 35 shifts at 16 charged defects by a mean 0.02 eV (1.5% of their mean size) and at most 0.08, and 12 shifts at 6 neutral ones by a mean 0.04 eV (6%) and at most 0.15, at a deep defect in silicon. A cutoff of 600 eV with harder PAW files for the light elements moved 20 shifts by a mean 0.01 eV (0.7%). Like atoms' core levels in the perfect cells differ by up to 0.04 eV, and mostly by under 0.01, so a shift of under 0.1 eV means little. Searching 61 defects again, with three times the random moves, found a lower state at 7 of their 183 stable charges (4%).", "notes": ["In our tests on a few gas molecules, the frozen core of this PAW file for Al put two Al 2p shifts a mean 0.15 eV (12%) off all-electron ΔSCF's in PySCF."], "lines": [{"line": "C 1s", "atom": "C1", "which": "the defect's own C", "neighbours_in_r²SCAN": "1 Ge at 1.78 Å and 3 Al at 1.86 to 1.93 Å", "Bader_charge_in_r²SCAN_e": -2.31, "against": "the line of C_Al(+1) in the same crystal", "note": "With the hole in the reference the lowest empty level lies only 0.16 eV in r²SCAN and 0.13 eV in PBEsol above the highest filled one, at this k-point. So some charge may have fallen towards that hole, or another final state may lie close by, and this shift is less sure.", "shift_eV": {"r²SCAN": -12.47, "HSE06": -12.78, "PBEsol": -11.57}, "agreement_between_methods": "The three methods agree on the sign. They span 1.21 eV, or 10% of their mean size.", "parts_in_r²SCAN_eV": {"initial_state": -11.7, "screening": -0.77}, "alignment_and_images_included_in_r²SCAN_eV": -0.63, "reference_sites_in_r²SCAN": [{"neighbours": "3 O at 1.30 Å", "Bader_charge_e": 2.35}]}, {"line": "Ge 2p", "atom": "Ge2", "which": "the defect's own Ge", "neighbours_in_r²SCAN": "1 C at 1.78 Å and 5 O at 1.90 to 2.16 Å", "Bader_charge_in_r²SCAN_e": 2.08, "against": "the line of Ge_Al(+1) in the same crystal", "shift_eV": {"r²SCAN": -2.28, "HSE06": -2.23, "PBEsol": -2.16}, "agreement_between_methods": "The three methods agree on the sign. They span 0.12 eV, or 5% of their mean size.", "parts_in_r²SCAN_eV": {"initial_state": -1.93, "screening": -0.35}, "alignment_and_images_included_in_r²SCAN_eV": -0.67, "reference_sites_in_r²SCAN": [{"neighbours": "6 O at 1.85 to 1.96 Å", "Bader_charge_e": 2.52}]}, {"line": "Al 2p", "atom": "Al3", "which": "the Al whose bonds the defect changes most, or one of several such, which is on or near a site of its own, 1.9 Å from the nearest part of the defect", "neighbours_in_r²SCAN": "1 C at 1.86 Å and 5 O at 1.88 to 2.06 Å", "Bader_charge_in_r²SCAN_e": 2.47, "against": "the line of Al in the perfect crystal", "shift_eV": {"r²SCAN": -1.68, "HSE06": -1.67, "PBEsol": -1.58}, "agreement_between_methods": "The three methods agree on the sign. They span 0.10 eV, or 6% of their mean size.", "parts_in_r²SCAN_eV": {"initial_state": -1.42, "screening": -0.26}, "alignment_and_images_included_in_r²SCAN_eV": -0.33, "reference_sites_in_r²SCAN": [{"neighbours": "6 O at 1.86 to 1.97 Å", "Bader_charge_e": 2.52}]}], "structure_in_r²SCAN": {"shape": "One C lies on a 4-fold site of O, with 1 Ge at 1.78 Å and 3 Al at 1.86 to 1.93 Å. One Ge lies on a 6-fold site of Al, with 1 C at 1.78 Å and 5 O at 1.90 to 2.16 Å. Those two atoms are 1.78 Å apart.", "largest_force_eV_per_Å": 0.02, "triplet_above_the_closed_shell_at_this_structure_and_k_point_eV": 3.66, "nearest_and_most_shifted_atoms": {"columns": "atom, x, y and z (Å from the defect's middle), Bader charge (e), and initial-state shift (eV; Al 2p, C 1s, Ge 2p and O 1s) from its own site in the perfect crystal, or for one of the defect's own atoms from its reference", "rows": ["C1 -0.362 0.737 0.339 -2.31 -11.70", "Ge2 0.362 -0.736 -0.339 +2.08 -1.93", "Al3 -2.016 0.586 1.173 +2.47 -1.42", "O4 -0.549 -2.258 0.348 -1.57 +0.12", "O5 2.137 -0.919 0.358 -1.57 +0.11", "Al6 0.393 1.937 -0.963 +2.49 -1.34", "Al7 0.354 1.934 1.666 +2.49 -1.27", "O8 1.122 -2.033 -1.772 -1.58 +0.07", "O9 -1.105 -0.852 -1.897 -1.61 -0.49", "O10 1.171 0.501 -1.918 -1.62 -0.71", "O11 -0.339 3.317 0.353 -1.68 -0.84", "O12 1.949 2.011 0.368 -1.69 -0.91", "O13 -1.287 1.882 2.600 -1.69 -0.78", "O14 -1.276 2.130 -1.866 -1.69 -0.61", "Al15 0.402 -0.764 -3.122 +2.52 -0.39", "O16 1.365 0.596 2.573 -1.69 -0.52"]}, "references": {"C_Al(+1)": "One C lies 0.86 Å from a 6-fold site of Al, with 3 O at 1.30 Å.", "Ge_Al(+1)": "One Ge lies on a 6-fold site of Al, with 6 O at 1.85 to 1.96 Å."}, "primitive_cell_Å": ["-4.7596 0.0000 0.0000", "2.3798 -4.1219 0.0000", "-2.3798 1.3740 4.3321"], "supercell_matrix": [[-2, -3, -1], [0, 2, -1], [3, 0, -1]], "nearest_image_Å": 12.7}, "run_times": ["r²SCAN relaxation in VASP, with core levels and a triplet's single point, 3 runs (190 atoms): 776 to 1,253 s each on 16 vCPUs (AMD EPYC).", "r²SCAN relaxation of the perfect cell in VASP, with core levels (190 atoms): 185 s on 16 vCPUs (Intel Xeon).", "r²SCAN single point in VASP, and its Bader charges in critic2, 4 runs (190 atoms): 328 to 464 s each on 16 vCPUs (AMD EPYC, Intel Xeon).", "r²SCAN single points without a core hole and with each, in VASP, from a semilocal warm-up, 5 runs (190 atoms): 386 to 728 s each on 16 vCPUs (AMD EPYC).", "HSE06 single point without a core hole, in VASP, from a semilocal warm-up, 4 runs (190 atoms): 898 to 1,226 s each on 16 vCPUs (AMD EPYC, Intel Xeon).", "HSE06 single point with a core hole, in VASP, from a semilocal warm-up, 7 runs (190 atoms): 863 to 1,306 s each on 16 vCPUs (AMD EPYC, Intel Xeon).", "PBEsol single points without a core hole and with each, in VASP, from a semilocal warm-up, 5 runs (190 atoms): 163 to 503 s each on 16 vCPUs (AMD EPYC).", "PBEsol single point without a core hole, in VASP, from a semilocal warm-up (190 atoms): 137 s on 16 vCPUs (AMD EPYC)."]}